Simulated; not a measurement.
{"formula": "CoSb3", "space_group": "Im-3", "property": "effective masses", "method": {"name": "r²SCAN without spin–orbit coupling or phonons, as the bare bands' conductivity masses, averaged over each edge's carriers at 300 K", "program": "The DFT code and BoltzTraP2 26.3.1", "known_error": "We have no test on the edges of a gap that may lie between d levels, whose masses depend strongly on the functional."}, "notes": ["The distance to the next band is the least at one k-point, among the states within 0.1 eV of the edge.", "A density-of-states mass gives the effective density of states at 300 K, and can lie under the conductivity mass where a band isn't parabolic.", "Spin–orbit coupling on its heavy atoms can change the masses markedly."], "caution": "Some of these results are doubtful; see the notes after them.", "structure": {"cell": {"a": 9.056}, "sites": [["Co", "8c", 0.25, 0.25, 0.25], ["Sb", "24g", 0, 0.1586, 0.334]], "relaxed_in": "r²SCAN", "starting_structure": "a measured one from the Crystallography Open Database"}, "values": {"electron_mass_mₑ": 0.54, "electron_density_of_states_mass_mₑ": 1.1, "effective_density_of_conduction_states_at_300_K_per_cm3": 3e+19, "conduction_bottom_at": "Γ", "distance_to_the_next_conduction_band_eV": 0.0, "hole_mass_mₑ": 0.13, "hole_density_of_states_mass_mₑ": 0.11, "effective_density_of_valence_states_at_300_K_per_cm3": 9.4e+17, "valence_top_at": "Γ", "distance_to_the_next_valence_band_eV": 0.63}, "measured": ["Measured: electron mass 1.65 m_e (single crystal, n-type, approximate, from transport).", "Measured: electron mass 3.1 m_e (skutterudite, unfilled).", "Measured: hole mass 0.28 m_e (skutterudite, unfilled).", "Measured: hole mass 0.071 m_e (skutterudite, single crystal, 1e+17 carriers per cm³, p-type, non-parabolic Kane band analysis, rises with carrier concentration, Seebeck and Hall).", "Measured: hole mass 0.095 m_e (single crystal, de Haas-van Alphen and Shubnikov-de Haas oscillations)."], "ground_state": {"method": "r²SCAN", "program": "dft", "energy_above_hull_meV_per_atom": 0, "magnetic_order": "none"}, "notes_on_the_results": {"notes": ["Three bands meet at the conduction bottom.", "HSE06 puts the conduction bottom at H, so the electrons' masses may differ from these.", "The remaining notes are on the crystal's structure and ground state.", "In r²SCAN, a gap as narrow as this crystal's is often half the real one, or less."]}, "run_times": {"this_property": ["r²SCAN single point with band energies (16 atoms, 4×4×4 k-mesh, bands at 18 k-points): 16 s on 4 vCPUs (AMD EPYC).", "r²SCAN single point with band energies, 5 runs (16 atoms, 4×4×4 k-mesh): from 17 s (bands at 116 k-points) to 28 s (bands at 320 k-points) on 16 vCPUs (AMD EPYC), summing to 1.9 min.", "BoltzTraP2, band interpolation and Boltzmann transport (16 atoms, 7 bands, 530 irreducible k-points): 16 s on 4 vCPUs (AMD EPYC).", "Together these used 32 vCPU-minutes."]}}